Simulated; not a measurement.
{"formula": "Zr10Bi3Sb3", "space_group": "P-62m", "property": "relaxed structure and formation energy", "method": {"name": "r²SCAN", "program": "our DFT code", "known_error": "On compounds other than oxides and halides in our tests, it missed measured formation enthalpies by 0.06 eV per atom and volumes by 1.6% on average. Its competing phases and elements may have used any of our builds. Put on one zero, their energies agreed within 0.13 meV per atom in nine of ten, but about one magnetic run in fifty ended in another state."}, "notes": ["DFT took every step of the relaxation. No distortion of lower symmetry was looked for, except any that an order of spins or orbitals brings, so the crystal may be unstable against one.", "The values with spin–orbit coupling rest on a further run, with no atom moved. All the others leave it out. In our tests on six compounds, our DFT code and VASP differed by 0.01 eV per atom on average in the coupling's effect on the formation energy.", "The hull is built from a list of measured and predicted phases of these elements, in the same method. Most of those were relaxed by a learned potential and then loosely by DFT, which in a few left the potential's cell as it was.", "In our tests the cohesive energies of 22 transition metals missed by 0.4 eV per atom on average, and a compound carries its elements' errors in proportion.", "Without spin–orbit coupling, which lowers free atoms of Tl, Pb, Bi and Po, the cohesive energy is too high.", "The states at the Fermi level are averaged over about 0.1 eV.", "A label such as Zr1 counts that element's sites, in the structure's order.", "Our list of phases has no other structure of this formula, so none was compared."], "values": {"formation_energy_eV_per_atom": -0.58, "energy_above_hull_meV_per_atom": 43, "cohesive_energy_eV_per_atom": 5.04, "band_gap_eV": 0.0, "states_at_fermi_level_per_eV_per_atom": 0.79, "unenhanced_sommerfeld_coefficient_mJ_per_K2_per_mol_of_atoms": 1.87, "density_g_per_cm3": 8.51, "volume_Å3_per_atom": 23.24, "magnetic_order": "none", "formation_energy_with_spin_orbit_eV_per_atom": -0.561, "band_gap_with_spin_orbit_eV": 0.0, "states_at_fermi_level_with_spin_orbit_per_eV_per_atom": 0.8, "dimensions_of_bonding": 3, "is_polar": false, "nearest_neighbours_Å": {"Zr–Zr": 2.83, "Zr–Sb": 2.88, "Zr–Bi": 2.99}, "neighbours": {"Zr1": "3 Bi (2 at 2.99 and 1 at 3.28 Å), 2 Sb at 3.20 Å and 10 Zr (2 at 3.25, 4 at 3.60 and 4 at 3.78 Å)", "Zr2": "3 Sb (2 at 2.88 and 1 at 3.06 Å), 2 Bi at 3.11 Å and 8 Zr (4 at 3.48 and 4 at 3.60 Å)", "Zr3": "8 Zr (2 at 2.83 to 2.98 and 6 at 3.48 to 3.78 Å), 3 Bi at 3.02 Å and 3 Sb at 3.05 Å", "Bi": "9 Zr at 2.99 to 3.28 Å and 2 Sb at 3.49 Å", "Sb": "9 Zr at 2.88 to 3.20 Å and 2 Bi at 3.49 Å"}, "lowest_mixture_of_other_formulas": [{"formula": "Zr2Sb", "space_group": "I4/mmm", "share_of_atoms": 0.469, "formation_energy_eV_per_atom": -0.745, "structure_is_from": "the Materials Project"}, {"formula": "Zr10Bi7", "space_group": "P-31m", "share_of_atoms": 0.455, "formation_energy_eV_per_atom": -0.463, "structure_is_by_analogy": true}, {"formula": "Zr10Sb7", "space_group": "P-31m", "share_of_atoms": 0.076, "formation_energy_eV_per_atom": -0.831, "structure_is_from": "our own calculations"}], "energy_above_that_mixture_meV_per_atom": 43}, "structure": {"cell": {"a": 8.601, "c": 5.803}, "sites": [["Zr", "3f", 0.2182, 0, 0], ["Zr", "3g", 0.7303, 0, 0.5], ["Zr", "4h", "1/3", "2/3", 0.2565], ["Bi", "3f", 0.5995, 0, 0], ["Sb", "3g", 0.3749, 0, 0.5]], "relaxed_in": "r²SCAN", "before_relaxation": {"source": "a calculated one from the Alexandria database", "space_group": "P-62m", "cell": {"a": 8.622, "c": 5.831}, "sites": [["Zr", "3f", 0.2155, 0, 0], ["Zr", "3g", 0.7325, 0, 0.5], ["Zr", "4h", "1/3", "2/3", 0.2569], ["Bi", "3f", 0.5982, 0, 0], ["Sb", "3g", 0.3767, 0, 0.5]]}}, "notes_on_the_results": {"notes": ["The formation energy is relative to ω-Zr (lower in r²SCAN than its usual form), rhombohedral Bi and rhombohedral Sb.", "No lower state came from starting with parallel or opposed spins."]}, "run_times": {"relaxation_and_ground_state": ["The learned potential PET-MAD, first guess at the structure, which DFT may not use (16 atoms): 17 s on 4 vCPUs (AMD EPYC).", "Our DFT code, r²SCAN single point, 14 runs (16 atoms): from 25 s (96 k-points, light settings) to 2.0 min (96 k-points, spin-polarised, light settings) on 4 vCPUs, summing to 12 min.", "Our DFT code, r²SCAN single point, 19 runs (spin-polarised): from 15 s (16 atoms, 96 k-points, light settings) to 2.0 min (32 atoms, 162 k-points) on 16 vCPUs, summing to 14 min.", "Our DFT code, r²SCAN relaxation, 3 runs (16 atoms): from 10 s (80 k-points, 4 steps) to 72 s (175 k-points, spin-polarised, 5 steps) on 16 vCPUs, summing to 97 s.", "Our DFT code, r²SCAN single point with band energies (16 atoms, 175 k-points, bands at 78 k-points): 15 s on 16 vCPUs (AMD EPYC).", "Our DFT code, r²SCAN single point with density of states (16 atoms, 80 k-points, 640-point k-mesh for the density of states): 26 s on 16 vCPUs (Intel Xeon).", "Our DFT code, r²SCAN+SOC single point with density of states (16 atoms, 80 k-points, 640-point k-mesh for the density of states): 92 s on 16 vCPUs (Intel Xeon).", "Together these used 5.6 vCPU-hours."]}}